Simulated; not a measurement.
{"formula": "BaZrWO6", "space_group": "P-31c", "property": "relaxed structure and formation energy", "method": {"name": "r²SCAN", "program": "dft", "known_error": "On oxides and halides in our tests, it missed measured formation enthalpies by 0.07 eV per atom and volumes by 1% on average. Its competing phases and elements may have used any of our builds. Put on one zero, their energies agreed within 0.13 meV per atom in nine of ten, but about one magnetic run in fifty ended in another state."}, "notes": ["A learned potential took the relaxation's first steps, and DFT finished it. No distortion of lower symmetry was looked for, except any that an order of spins or orbitals brings, so the crystal may be unstable against one.", "The values with spin–orbit coupling rest on a further run, with no atom moved. All the others leave it out.", "The hull is built from a list of measured and predicted phases of these elements, in the same method. Most of those were relaxed by a learned potential and then loosely by DFT, which in a few left the potential's cell as it was.", "In our tests the cohesive energies of 22 transition metals missed by 0.4 eV per atom on average, and a compound carries its elements' errors in proportion.", "The formation energy is relative to bcc Ba, ω-Zr (lower in r²SCAN than its usual form), bcc W and O₂ molecules.", "Our list of phases has no other structure of this formula, so none was compared.", "In a wide-gap oxide of Ti, V, Nb, Ta, Mo or W, the gap in r²SCAN is typically 0 to 15% below the measured edge of absorption, by our tests."], "values": {"formation_energy_eV_per_atom": -3.074, "energy_above_hull_meV_per_atom": 91, "cohesive_energy_eV_per_atom": 6.71, "band_gap_eV": 3.84, "gap_is_direct": true, "least_direct_gap_eV": 3.84, "density_g_per_cm3": 5.9, "volume_Å3_per_atom": 15.91, "magnetic_order": "none", "formation_energy_with_spin_orbit_eV_per_atom": -3.068, "band_gap_with_spin_orbit_eV": 3.76, "least_direct_gap_with_spin_orbit_eV": 3.76, "dimensions_of_bonding": 3, "is_polar": false, "nearest_neighbours_Å": {"W–O": 1.92, "Zr–O": 2.09, "Ba–O": 2.72}, "neighbours": {"Ba": "6 O at 2.72 Å [BaO₆ octahedron, angles 85 to 95°]", "Zr": "6 O at 2.09 Å [ZrO₆ octahedron, angles 74 to 100°]", "W": "6 O at 1.92 Å [WO₆ octahedron, angles 82 to 100°]", "O": "1 W at 1.92 Å, 1 Zr at 2.09 Å (W–O–Zr 102°) and 1 Ba at 2.72 Å"}, "shortest_distances_of_other_pairs_Å": {"Zr–W": 3.13}, "lowest_mixture_of_other_formulas": [{"formula": "BaWO4", "space_group": "I4_1/a", "share_of_atoms": 0.667, "formation_energy_eV_per_atom": -2.875, "structure_is_from": "the Materials Project"}, {"formula": "ZrO2", "space_group": "P2_1/c", "share_of_atoms": 0.333, "formation_energy_eV_per_atom": -3.742, "structure_is_from": "the Materials Project"}], "energy_above_that_mixture_meV_per_atom": 91}, "structure": {"cell": {"a": 5.416, "c": 11.268}, "sites": [["Ba", "2b", 0, 0, 0], ["Zr", "2c", "1/3", "2/3", 0.25], ["W", "2d", "2/3", "1/3", 0.25], ["O", "12i", 0.0226, 0.4018, 0.6517]], "relaxed_in": "r²SCAN", "before_relaxation": {"source": "a calculated one from the Alexandria database", "space_group": "P-31c", "cell": {"a": 5.498, "c": 11.438}, "sites": [["Ba", "2b", 0, 0, 0], ["Zr", "2c", "1/3", "2/3", 0.25], ["W", "2d", "2/3", "1/3", 0.25], ["O", "12i", 0.0215, 0.398, 0.652]]}}, "notes_on_the_results": {"notes": ["Through its 6 O, Ba shares corners with 6 Zr and 6 W. Through its 6 O, Zr shares edges with 3 W, and corners with 6 Ba. Through its 6 O, W shares edges with 3 Zr, and corners with 6 Ba.", "No moments survive from a start with parallel spins.", "The band gap is direct, at Γ."]}, "run_times": {"relaxation_and_ground_state": ["The learned potential PET-MAD, first guess at the structure, which DFT may not use (18 atoms): 18 s on 4 vCPUs (AMD EPYC).", "r²SCAN single point, 3 runs (18 atoms): from 10 s (32 k-points) to 19 s (196 k-points) on 4 vCPUs (AMD EPYC), summing to 43 s.", "r²SCAN relaxation (18 atoms, 48 k-points, 5 steps): 16 s on 4 vCPUs (AMD EPYC).", "r²SCAN single point with band energies, 2 runs (18 atoms, 48 k-points): 10 s (bands at 3 k-points) and 16 s (bands at 35 k-points) on 4 vCPUs (AMD EPYC).", "r²SCAN+SOC single point with band energies (18 atoms, 32 k-points, bands at 7 k-points): 11 s on 16 vCPUs (AMD EPYC).", "Together these used 9.8 vCPU-minutes."]}}